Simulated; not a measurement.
{"formula": "Ta7Mo", "space_group": "Pmmm", "property": "Bader charges", "method": {"name": "r²SCAN, with Bader's analysis of the density", "program": "our DFT code", "known_error": "In our tests on over 100 crystals, our DFT code's and VASP's mean charges of an element differed by 0.01 e in the median, and by about 0.3 e at most, in perchlorates, where our DFT code's match a calculation with all the electrons."}, "notes": ["Sites are numbered by element in the order of the structure's list, and are given only where an element's atoms differ by 0.05 e or more.", "A Bader charge is not an oxidation state: in a salt it's usually smaller, and in an alloy it also counts how the atoms share the space.", "Our own script averages the atoms' charges, and gives any maximum of the density on a bond between two like atoms of a non-metal or metalloid to those atoms.", "Electrons between the atoms, as in an electride, count as an atom's unless the density has a maximum there.", "The values leave out spin–orbit coupling."], "structure": {"cell": {"a": 3.28, "b": 4.656, "c": 9.272}, "sites": [["Ta", "1a", 0, 0, 0], ["Ta", "1c", 0, 0, 0.5], ["Ta", "1f", 0.5, 0.5, 0], ["Ta", "2r", 0, 0.5, 0.2612], ["Ta", "2s", 0.5, 0, 0.2462], ["Mo", "1h", 0.5, 0.5, 0.5]], "relaxed_in": "r²SCAN", "starting_structure": "a calculated one from the Alexandria database"}, "values": {"mean_charges_e": {"Ta": 0.09, "Mo": -0.65}, "charges_of_unlike_sites_e": {"Ta1": -0.05, "Ta2": 0.3, "Ta3": 0.06, "Ta4": 0.16, "Ta5": 0.01}, "mean_basin_volumes_Å3": {"Ta": 17.6, "Mo": 18.5}}, "ground_state": {"method": "r²SCAN", "program": "our DFT code", "energy_above_hull_meV_per_atom": 18, "magnetic_order": "none"}, "run_times": {"this_property": ["Our DFT code, r²SCAN single point with Bader charges (8 atoms, 616 k-points): 89 s on 4 vCPUs (Intel Xeon)."]}}